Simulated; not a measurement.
{"formula": "C5H3Ag2N2O5V", "space_group": "P-1", "property": "effective masses", "method": {"name": "r²SCAN+rVV10 without spin–orbit coupling or phonons, as the bare bands' conductivity masses, averaged over each edge's carriers at 300 K", "program": "The DFT code and BoltzTraP2 26.3.1"}, "notes": ["A carrier's mass is the harmonic mean over directions.", "The distance to the next band is the least at one k-point, among the states within 0.1 eV of the edge.", "A density-of-states mass gives the effective density of states at 300 K, and can lie under the conductivity mass where a band isn't parabolic.", "Values are capped at 50 mₑ. A heavier mass is only rough, and the interpolation's noise can make it far too light.", "Coordinates of k are in the reciprocal axes of the conventional cell.", "The remaining notes are on the crystal's structure and ground state.", "r²SCAN+rVV10 puts Cu's and Ag's filled d levels too high, so such a compound's gap is typically 0.6 to 1.1 eV too narrow, and can close."], "caution": "Some of these results are doubtful; see the notes after them.", "values": {"electron_mass_mₑ": 9.4, "electron_masses_by_direction_mₑ": {"along a": 3.2, "at 13° from b": "over 50", "at 12° from the normal to the ab plane": "over 50"}, "electron_density_of_states_mass_mₑ": 6.0, "effective_density_of_conduction_states_at_300_K_per_cm3": 3.7e+20, "conduction_bottom_at": "zone-boundary point k = (0.5, 0.5, 0.5)", "distance_to_the_next_conduction_band_eV": 0.05, "hole_mass_mₑ": 26, "hole_masses_by_direction_mₑ": {"at 34° from the normal to the bc plane": 15, "at 22° from [110]": 30, "at 13° from the normal to the ab plane": "over 50"}, "hole_density_of_states_mass_mₑ": 9.6, "effective_density_of_valence_states_at_300_K_per_cm3": 7.5e+20, "valence_top_at": "zone-boundary point k = (0.5, 0, 0.5)", "distance_to_the_next_valence_band_eV": 0.02}, "structure": {"cell": {"a": 3.495, "b": 11.867, "c": 18.953, "alpha": 88.36, "beta": 86.56, "gamma": 86.93}, "sites": [["Ag", "2i", 0.1204, 0.3389, 0.002], ["Ag", "2i", 0.1135, 0.7483, 0.6465], ["Ag", "2i", 0.2896, 0.2727, 0.8598], ["Ag", "2i", 0.3176, 0.8585, 0.5143], ["V", "2i", 0.245, 0.9229, 0.0507], ["V", "2i", 0.2767, 0.4347, 0.4452], ["C", "2i", 0.1854, 0.5045, 0.1321], ["C", "2i", 0.2208, 0.007, 0.3675], ["C", "2i", 0.2367, 0.3002, 0.6946], ["C", "2i", 0.3129, 0.2771, 0.6235], ["C", "2i", 0.3284, 0.8072, 0.7996], ["C", "2i", 0.3688, 0.3925, 0.1549], ["C", "2i", 0.4226, 0.8965, 0.3467], ["C", "2i", 0.4533, 0.7917, 0.8676], ["C", "2i", 0.5046, 0.8745, 0.2755], ["C", "2i", 0.4997, 0.378, 0.2227], ["O", "2i", 0.0194, 0.5075, 0.075], ["O", "2i", 0.1026, 0.0691, 0.3183], ["O", "2i", 0.1825, 0.027, 0.4328], ["O", "2i", 0.2023, 0.5844, 0.1735], ["O", "2i", 0.2035, 0.9687, 0.13], ["O", "2i", 0.2343, 0.5578, 0.519], ["O", "2i", 0.2452, 0.0621, 0.9846], ["O", "2i", 0.2901, 0.4972, 0.3687], ["O", "2i", 0.2706, 0.7786, 0.055], ["O", "2i", 0.312, 0.2922, 0.4329], ["N", "2i", 0.3277, 0.224, 0.7449], ["N", "2i", 0.3498, 0.7218, 0.7547], ["N", "2i", 0.3946, 0.3072, 0.1097], ["N", "2i", 0.4846, 0.1797, 0.6028], ["H", "2i", 0.0994, 0.38, 0.7109], ["H", "2i", 0.2059, 0.8878, 0.7814], ["H", "2i", 0.2323, 0.3386, 0.5831], ["H", "2i", 0.434, 0.8612, 0.9036], ["H", "2i", 0.4286, 0.9357, 0.2346], ["H", "2i", 0.4772, 0.4467, 0.2594]], "relaxed_in": "r²SCAN+rVV10", "starting_structure": "a measured one from the Crystallography Open Database"}, "ground_state": {"method": "r²SCAN+rVV10", "program": "dft", "energy_above_hull_meV_per_atom": 246, "magnetic_order": "none"}, "notes_on_the_results": {"notes": ["The conduction band comes within 0.02 eV of its bottom at the zone-boundary point k = (0.5, 0, 0.5) too.", "Electrons, whose edge lies at the zone-boundary point k = (0.5, 0.5, 0.5): 3.22 mₑ along a, 200 at 13° from b and 220 at 12° from the normal to the ab plane, with a harmonic mean of 9.37. Their band comes within 0.02 eV of that edge at the zone-boundary point k = (0.5, 0, 0.5), where the gap counts as direct. Their density-of-states mass, with all bands and valleys, is 6.04 mₑ. At the edge's own wavevector, the next band lies 0.06 eV higher. Among the states within 0.1 eV of the edge, that vertical distance falls to about 0.05 eV.", "Holes, whose edge lies at the zone-boundary point k = (0.5, 0, 0.5): 14.9 mₑ at 34° from the normal to the bc plane, 30.1 at 22° from [110] and 72 at 13° from the normal to the ab plane, with a harmonic mean of 26.2. Their density-of-states mass, with all bands and valleys, is 9.61 mₑ. At the edge's own wavevector, the next band lies 0.10 eV lower. Among the states within 0.1 eV of the edge, that vertical distance falls to about 0.02 eV.", "The gap of these bands, 1.72 eV, is well under HSE06's with spin–orbit coupling, 2.90, so their edges may be other states than the real ones, or have other shapes."], "on_the_method": {"known_error": "We have no test on bands as narrow as its electrons' and holes', whose masses depend strongly on the functional, and whose real carriers often hop as small polarons."}}, "run_times": {"this_property": ["r²SCAN+rVV10 single point with band energies, 5 runs (72 atoms, 12 k-points): from 23 s (bands at 14 k-points) to 3.4 min (bands at 214 k-points) on 16 vCPUs (Intel Xeon), summing to 11 min.", "BoltzTraP2, band interpolation and Boltzmann transport (72 atoms, 15 bands, 234 irreducible k-points): 4 s on 4 vCPUs (AMD EPYC).", "Together these used 2.8 vCPU-hours."]}}